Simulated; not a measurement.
{"formula": "Ti5C4O", "space_group": "R-3m", "property": "Bader charges", "method": {"name": "r²SCAN, with Bader's analysis of the density", "program": "our DFT code", "known_error": "In our tests on over 100 crystals, our DFT code's and VASP's mean charges of an element differed by 0.01 e in the median, and by about 0.3 e at most, in perchlorates, where our DFT code's match a calculation with all the electrons."}, "notes": ["Sites are numbered by element in the order of the structure's list, and are given only where an element's atoms differ by 0.05 e or more.", "A Bader charge is not an oxidation state: in a salt it's usually smaller, and in an alloy it also counts how the atoms share the space.", "Our own script averages the atoms' charges, and gives any maximum of the density on a bond between two like atoms of a non-metal or metalloid to those atoms.", "Electrons between the atoms, as in an electride, count as an atom's unless the density has a maximum there."], "caution": "The crystal's structure or ground state is in some doubt; see the notes after the results.", "values": {"mean_charges_e": {"Ti": 1.78, "C": -1.87, "O": -1.46}, "charges_of_unlike_sites_e": {"C1": -1.9, "C2": -1.84}, "mean_basin_volumes_Å3": {"Ti": 7.9, "C": 12.5, "O": 11.6}}, "structure": {"cell": {"a": 3.058, "c": 37.432}, "sites": [["Ti", "3a", 0, 0, 0], ["Ti", "6c", 0, 0, 0.2031], ["Ti", "6c", 0, 0, 0.3988], ["C", "6c", 0, 0, 0.1011], ["C", "6c", 0, 0, 0.2999], ["O", "3b", 0, 0, 0.5]], "relaxed_in": "r²SCAN", "starting_structure": "a calculated one, made by putting other elements into a structure from the Materials Project or the Crystallography Open Database and relaxing it with the learned potential PET-OMat"}, "ground_state": {"method": "r²SCAN", "program": "our DFT code", "energy_above_hull_meV_per_atom": 38, "magnetic_order": "none"}, "notes_on_the_results": {"notes": ["The remaining notes are on the crystal's structure and ground state.", "Another structure of this formula, one built by analogy with a form of Hf₅C₄O, in space group C2/m, lies 31 meV per atom below the crystal."]}, "run_times": {"this_property": ["Our DFT code, r²SCAN single point with Bader charges (10 atoms, 1,024 k-points): 12 s on 4 vCPUs (AMD EPYC)."]}}